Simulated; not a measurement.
{"formula": "PdTe", "space_group": "P6_3/mmc", "property": "lattice thermal conductivity", "of": {"temperature_K": 300}, "method": {"name": "the phonons' Boltzmann equation with three-phonon, four-phonon and isotope scattering but none by electrons, and wave-like tunnelling between branches, on forces from r²SCAN", "program": "The DFT code, phono3py 4.13 and FourPhonon 1.3, with our own scripts for the force constants", "known_error": "In our test on six metals, against the lattice's part in published calculations that have the electrons' scattering, three came within 15% and three were about 2 to 4 times too high, and four carbides and nitrides that we checked for their high values were 4 to 9 times too high."}, "notes": ["The conductivity is a mean over directions, for the perfect lattice as it is at 0 K, whether or not that survives to this temperature.", "The force constants were fitted to the forces in 84 randomly displaced supercells, without the long-range forces of Born charges, which need a gap.", "In r²SCAN the crystal has no gap, or one of under 0.1 eV. Heat that electrons carry, which is most of a good metal's, is left out, and so is their scattering of phonons. In our test, InAs, InSb and black phosphorus, whose calculated gaps are under 0.1 eV, came within 13% of their measured conductivities. Cu, TiC and θ-TaN came within 15% of the lattice's part in published calculations that have that scattering, but W was 4 times as high. Al was about 2 to 3.5 times as high as published even without it. TiN, HfN, TaC and NbC, which were checked for their high values, were 4 to 9 times as high as published lattice parts.", "The strongest bonds set the cubic forces' share, which says little of a loosely held atom.", "The carriers' medians are weighted by the heat that each mode carries, and that of the free path needn't be the product of the other two. These medians follow whichever modes still carry the heat, so more scattering can raise them.", "Branches are counted from the lowest at each wavevector.", "The phonons' mesh has 3,757 wavevectors, and a listed mode's share of the heat is that of all its equivalent wavevectors together. The modes nearest Γ also stand for the longer waves that the mesh misses, so their shares, and those of the lowest frequencies, depend on the mesh.", "Tunnelling between branches is in the conductivity, and is left out of the shares of the heat and of the medians. Tunnelling isn't calculated again for any figure in grains, with one isotope or without four-phonon scattering.", "The grains' walls are taken to scatter every phonon.", "The heat capacity and the diffusivity too are the vibrations' alone.", "The supercells' electrons are smeared by 0.2 eV, which weakens any anomaly that comes from the Fermi surface.", "Wavevectors q are in the reciprocal axes of the conventional cell.", "The values leave out spin–orbit coupling."], "caution": "Some of these results are doubtful; see the notes after them.", "values": {"conductivity_W_per_m_K": 1.2, "conductivity_by_axis_W_per_m_K": {"a": 1.1, "b": 1.1, "c": 1.6}, "isotopically_pure_conductivity_W_per_m_K": 1.2, "conductivity_in_100_nm_grains_W_per_m_K": 1.0, "lattice_thermal_diffusivity_mm2_per_s": 0.67, "isochoric_heat_capacity_MJ_per_m3_K": 1.87, "heat_carriers": {"median_free_path_nm": 5.4, "median_speed_km_per_s": 1.6, "median_lifetime_ps": 2.6, "percent_of_heat_capacity_that_carries_half_the_heat": 2.4}, "frequency_below_which_heat_is_carried_cm-1": {"50%": 46, "90%": 102}, "percent_of_heat_by_frequency_cm-1": {"0 to 20": 18, "20 to 40": 24, "40 to 60": 24, "60 to 80": 15, "80 to 100": 9, "100 to 120": 6, "over 120": 5}, "percent_of_heat_by_branch": {"1": 15, "2": 27, "3": 33, "4": 6, "5": 7, "6": 2, "7 to 12": 10}, "modes_that_carry_the_most_heat": [{"branch": 3, "at": "q = (0, 0, 1/13)", "equivalent_wavevectors": 2, "frequency_cm-1": 18, "speed_km_per_s": 4.1, "lifetime_ps": 110, "percent_of_heat": 6.5}, {"branch": 3, "at": "q = (1/17, 0, 0)", "equivalent_wavevectors": 6, "frequency_cm-1": 22, "speed_km_per_s": 3.9, "lifetime_ps": 32, "percent_of_heat": 6.2}, {"branch": 2, "at": "q = (1/17, 0, 1/13)", "equivalent_wavevectors": 12, "frequency_cm-1": 13, "speed_km_per_s": 1.8, "lifetime_ps": 53, "percent_of_heat": 3.8}, {"branch": 3, "at": "q = (1/17, 0, 1/13)", "equivalent_wavevectors": 12, "frequency_cm-1": 27, "speed_km_per_s": 3.7, "lifetime_ps": 9.3, "percent_of_heat": 2.6}, {"branch": 2, "at": "q = (1/17, 0, 0)", "equivalent_wavevectors": 6, "frequency_cm-1": 8, "speed_km_per_s": 1.5, "lifetime_ps": 75, "percent_of_heat": 2.1}, {"branch": 3, "at": "q = (1/17, 0, 2/13)", "equivalent_wavevectors": 12, "frequency_cm-1": 40, "speed_km_per_s": 3.6, "lifetime_ps": 5.9, "percent_of_heat": 1.3}, {"branch": 3, "at": "q = (1/17, 1/17, 0)", "equivalent_wavevectors": 6, "frequency_cm-1": 37, "speed_km_per_s": 3.7, "lifetime_ps": 10, "percent_of_heat": 1.2}, {"branch": 3, "at": "q = (1/17, 1/17, 1/13)", "equivalent_wavevectors": 12, "frequency_cm-1": 39, "speed_km_per_s": 3.5, "lifetime_ps": 5.5, "percent_of_heat": 1.1}], "heat_capacity_weighted_anharmonic_linewidth_percent_of_frequency": 6.5, "cubic_forces_at_classical_thermal_displacements_percent_of_harmonic": 27, "four_phonon_percent_of_heat_carrying_phonons_scattering": 13, "tunnelling_percent_of_conductivity": 9}, "structure": {"cell": {"a": 4.183, "c": 5.739}, "sites": [["Pd", "2a", 0, 0, 0], ["Te", "2c", "1/3", "2/3", 0.25]], "relaxed_in": "r²SCAN", "starting_structure": "a measured one from the Crystallography Open Database"}, "ground_state": {"method": "r²SCAN", "program": "dft", "energy_above_hull_meV_per_atom": 23, "magnetic_order": "none"}, "notes_on_the_results": {"notes": ["The conductivity would be 15% higher without four-phonon scattering, and unchanged in the relaxation-time approximation.", "Our own correction for the longest sound waves, which phono3py's mesh samples poorly, gives 8% of the conductivity.", "At 300 K its phonons are strongly damped. Heat then also shifts their frequencies, which is left out, and can change the value by a third or more.", "A separate calculation of its harmonic spectrum, by frozen waves, found no imaginary mode at its own wavevectors.", "The remaining notes are on the crystal's structure and ground state.", "Learned potentials relaxed some other structures of this formula and put them higher, and DFT didn't calculate them, so one may still be lower."]}, "run_times": {"this_property": ["Drawing of randomly displaced supercells: 1 s on 4 vCPUs (AMD EPYC).", "r²SCAN single point, 88 runs: from 13 s (16 atoms, 100 k-points) to 87 s (32 atoms, 80 k-points) on 16 vCPUs (AMD EPYC), summing to 61 min.", "phono3py and FourPhonon, phonon Boltzmann transport with three-phonon scattering and randomly sampled four-phonon processes, after a fit of force constants to given forces (4 atoms, 3,757 three-phonon q-points): 4.6 min on 16 vCPUs (AMD EPYC).", "Together these used 18 vCPU-hours."]}}